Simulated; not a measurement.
{"material": "amorphous La₅₆Sr₁₉Zr₁₇Ti₈ oxide", "nominal_atomic_percent": {"La": 22.13, "O": 60.47, "Sr": 7.51, "Ti": 3.16, "Zr": 6.72}, "how_its_cells_were_made": "The learned potential PET-MAD-S 1.6 cooled 6 melts of about 100 atoms (starting temperature 3400 to 4200 K) at 75 to 93 K/ps, with its pressure corrected to DFT's, to 45% of their starting temperature, and then to 300 K in a few ps. VASP, in r²SCAN+rVV10 without spin, then relaxed each glass's atoms and volume at 0 K. Springs kept the hot anions from pairing. So fast a quench leaves more disorder than a real glass has, and the composition may really crystallise or unmix.", "cell": "Number 6 of 6. One cell's values scatter about the glass's.", "atoms_in_the_cell": {"La": 22, "O": 61, "Sr": 8, "Ti": 3, "Zr": 7}, "structure": {"method": "A learned potential's quench, last relaxed in r²SCAN+rVV10 by our DFT code.", "cubic_cell_side_angstrom": 11.68, "positions_angstrom": {"La": [[4.91, 9.2, 7.15], [1.1, 7.02, 2.16], [4.19, 10.13, 3.33], [9.37, 7.16, 7.42], [7.76, 3.15, 8.05], [10.79, 0.85, 7.81], [10.8, 9.33, 9.83], [8.77, 1.2, 10.86], [9.42, 7.2, 0.62], [1.6, 1.23, 10.76], [8.18, 9.81, 4.55], [10.48, 1.07, 4.22], [10.76, 4.74, 9.63], [3.08, 9.28, 11.51], [10.9, 10.63, 1.24], [11.25, 3.52, 1.5], [0.56, 9.68, 5.38], [2.99, 3.79, 3.45], [5.24, 0.86, 9.04], [2.89, 4.66, 11.51], [0.25, 4.19, 5.52], [5.17, 2.08, 0.49]], "O": [[9.84, 2.71, 9.24], [2.96, 10.6, 6.61], [0.24, 10.12, 7.78], [9.22, 7.26, 9.95], [3.26, 0.66, 4.15], [9.53, 4.77, 0.05], [3.66, 11.12, 9.85], [2.98, 2.25, 1.49], [6.6, 10.69, 6.13], [1.22, 10.35, 10.44], [9.1, 11.23, 2.73], [2.93, 6.99, 0.58], [7.9, 7.59, 5.65], [0.4, 11.08, 3.28], [6.24, 2.27, 2.54], [10.57, 6.18, 2.54], [6.84, 2.53, 10.28], [10.21, 3.44, 3.57], [3.63, 2.43, 10.27], [10.42, 8.37, 4.89], [2.88, 8.57, 8.72], [7.88, 5.27, 3.75], [0.56, 0.56, 5.81], [4.85, 9.13, 1.4], [0.28, 1.12, 1.08], [4.38, 1.46, 7.04], [6.44, 11.15, 3.29], [9.88, 5.46, 5.6], [5.88, 7.37, 8.77], [0.96, 4.93, 7.68], [0.81, 3.55, 10.85], [6.92, 3.54, 5.88], [1.61, 7.69, 6.26], [1.68, 5.63, 4.32], [2.28, 8.48, 3.68], [7.09, 7.13, 0.3], [0.94, 2.45, 3.48], [8.42, 8.14, 2.79], [11.58, 8.44, 0.68], [1.7, 0.98, 8.26], [8.82, 9.45, 8.21], [8.19, 1.76, 4.15], [4.74, 8.39, 4.94], [10.67, 0.11, 10.05], [11.65, 7.23, 8.83], [9.09, 9.79, 11.57], [6.29, 10.43, 8.65], [6.95, 0.39, 0.67], [4.32, 5.75, 3.84], [8.93, 2.01, 1.43], [5.25, 4.47, 0.6], [2.42, 3.02, 5.78], [9.33, 11.22, 6.15], [2.71, 10.99, 1.45], [9.95, 2.69, 6.26], [8.67, 5.16, 8.34], [3.97, 6.44, 6.79], [8.05, 0.76, 8.35], [3.07, 5.77, 9.35], [5.51, 4.56, 8.42], [1.57, 4.76, 1.73]], "Sr": [[7.67, 4.13, 1.69], [6.18, 5.89, 5.42], [7.32, 8.79, 10.07], [2.99, 3.47, 8.1], [5.93, 1.35, 5.01], [7.15, 5.37, 10.35], [7.17, 9.74, 1.37], [5.17, 6.74, 1.7]], "Ti": [[7.88, 10.86, 7.5], [4.66, 6.1, 8.44], [7.65, 0.97, 2.39]], "Zr": [[1.69, 6.87, 8.06], [1.81, 0.81, 2.51], [8.7, 3.68, 4.9], [3.08, 7.06, 4.89], [2.53, 0.99, 6.08], [9.36, 6.81, 4.04], [2.07, 10.5, 8.54]]}}, "density": {"method": "The volume that VASP's r²SCAN+rVV10 gave after the learned potential's quench.", "known_error": "It was 4% from the measured density (root mean square) in 45 oxide glasses and dense films.", "g_per_cm3": 5.75}, "thermal_conductivity": {"method": "Calculated by the harmonic theory of Allen and Feldman, in r²SCAN+rVV10 without spin, by our plane-wave PAW DFT code. That relaxed the cell's atoms again at its volume, to 0.003 eV/Å, and found its force constants by perturbation theory, at 500 eV and Γ. They were interpolated to 4×4×4 wavevectors, with the long-ranged forces of the Born charges. A mode's diffusivity sums its couplings to the others by the heat flux, and we gave that sum's delta function a Gaussian's standard deviation of 0.85 meV, which is four spacings of the lower half of the modes. The modes have Bose–Einstein statistics, and the structure is frozen at every temperature. Anharmonicity, the long free paths of sound waves, any electrons' heat and a film's interfaces are left out.", "known_error": "It usually reads low, and it failed its check on films. For about 55 bulk oxide glasses at room temperature, it gave a median 0.8 of the measured value, and 0.65 to 1.1 for eight in ten. About a quarter of those were measured as diffusivities, which we multiplied by our own heat capacities. For 19 oxide and nitride films the median was 0.8 too, but that range was 0.5 to 1.6, and it predicted the changes between one laboratory's films no better than assuming none. In–Zn and In–Ga–Zn oxides read 0.45 to 0.75, and no oxide of Hf or Zr could be checked. Other temperatures are nearly unchecked, and the cold values can be much lower still, as Si₃N₄'s was at 100 K.", "at_300_k_w_per_m_k": 0.762, "along_x_y_and_z_at_300_k_w_per_m_k": [0.714, 0.78, 0.793], "by_temperature_w_per_m_k": {"100 K": 0.439, "150 K": 0.578, "200 K": 0.667, "250 K": 0.725, "300 K": 0.762, "400 K": 0.806, "500 K": 0.829, "600 K": 0.843}}, "dielectric_response": {"method": "Perturbation theory in r²SCAN+rVV10 by our DFT code, on a shifted 2×2×2 mesh, with the ions' part from the harmonic modes at Γ. One soft mode can dominate that part in a cell.", "known_error": "These weren't themselves checked against measurements. In 356 oxide cells both constants were a median 2% above those of a method in VASP, whose static constant erred by about 25% against measured oxides. That one was 1.6 to 1.8 times too high for five of nine films with much La or Zr, and only 0.4 to 0.6 of the four highest measured constants, those of Nb₂O₅, SrTa₂O₆, LaLuO₃ and a bismuth borate.", "electronic_dielectric_constant": 4.23, "static_dielectric_constant": 26.3, "mean_born_charges_e": {"La": 4.11, "O": -2.58, "Sr": 2.5, "Ti": 4.27, "Zr": 4.9}}, "run_times": ["r²SCAN+rVV10 relaxation, perturbation theory with a field and Allen–Feldman sums in our DFT code (101 atoms): 707 s on 16 vCPUs (AMD EPYC)."]}